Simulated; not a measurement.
{"formula": "Ba2DyBiO6", "space_group": "Fm-3m", "property": "Seebeck coefficient against doping and temperature", "of": {"carriers": "electrons"}, "method": {"name": "Boltzmann equation at a constant relaxation time, on HSE06's bands without spin–orbit coupling, as our own script fitted them to its levels and r²SCAN's", "program": "Our DFT code and BoltzTraP2 26.3.1", "known_error": "In our only tests with gaps over 1 eV in r²SCAN, on three oxides and TiCoSb, whose gaps reach 2.2 eV, it fell short of all 14 measured coefficients, typically by a third. Those tests were with spin–orbit coupling."}, "notes": ["BoltzTraP2 interpolated the bands from 135 k-points that symmetry leaves distinct, and misses further points near the edges by about 2 meV.", "Each mass is that of one parabolic band with as many electrons and the same conductivity or Seebeck coefficient.", "While one sign of carrier conducts, the coefficient depends on how the relaxation time changes with energy, and not on its length. The second set of values has scattering in proportion to the density of states, which in doped crystals missed measurements by more, nearly always falling short, and sometimes had the wrong sign.", "Doping only moves the Fermi level in the static crystal's bands, which is crude at 10²¹ per cm³. Phonon drag and polarons are left out, and whether the crystal can be so doped or so heated isn't calculated.", "The remaining notes are on the crystal's structure and ground state.", "A real form can lie above another if it is made at high pressure or temperature. DFT can also misrank two forms, as r²SCAN puts rutile above anatase, and hcp Co above bcc.", "Dy is calculated as trivalent, with its 4f electrons held in the core, so their moment and levels are left out. Its PAW file is pslibrary's, regenerated with an added f projector that was set by agreement with VASP.", "The gap in r²SCAN is usually too narrow, but the 4f levels that are left out, above all Pr's and Tb's, can really lie inside a wide gap, and make the real one narrower still.", "The ground state's values with spin–orbit coupling are our DFT code's without it, plus the changes that VASP finds in r²SCAN, since our DFT code can't add it with our PAW files that hold 4f electrons in the core."], "caution": "Some of these results are doubtful; see the notes after them.", "values": {"net_doping_per_cm3": [1e+18, 1e+19, 1e+20, 1e+21], "seebeck_coefficient_microvolt_per_K": {"300 K": [-414, -236, -119, -34], "600 K": [-563, -369, -196, -66], "900 K": [-634, -436, -248, -94]}, "seebeck_coefficient_with_scattering_by_density_of_states_microvolt_per_K": {"300 K": [-314, -131, -46, -11], "600 K": [-438, -246, -103, -24], "900 K": [-521, -326, -155, -38]}, "conductivity_over_relaxation_time_1e18_per_ohm_m_s": {"300 K": [0.071, 0.69, 6.4, 51], "600 K": [0.064, 0.63, 6.0, 49], "900 K": [0.058, 0.58, 5.6, 46]}, "fermi_level_above_the_conduction_band_bottom_eV": {"300 K": [-0.05, 0.02, 0.12, 0.36], "600 K": [-0.18, -0.05, 0.09, 0.35], "900 K": [-0.34, -0.16, 0.04, 0.33]}, "conductivity_mass_in_electron_masses": {"300 K": [0.4, 0.41, 0.44, 0.55], "600 K": [0.44, 0.45, 0.47, 0.57], "900 K": [0.48, 0.49, 0.5, 0.61]}, "seebeck_mass_in_electron_masses": {"300 K": [0.54, 0.61, 0.96, 1.1], "600 K": [0.86, 0.88, 1.0, 1.1], "900 K": [0.99, 0.99, 1.0, 1.1]}, "highest_power_factor_over_relaxation_time_1e10_W_per_m_K2_s": {"300 K": 9.3, "600 K": 27, "900 K": 46}, "doping_at_that_power_factor_per_cm3": {"300 K": 2e+20, "600 K": 3e+20, "900 K": 4e+20}, "seebeck_coefficient_at_that_power_factor_microvolt_per_K": {"300 K": -99, "600 K": -127, "900 K": -142}, "with_a_coefficient_of_at_least_100_microvolt_per_K": {"highest_power_factor_over_relaxation_time_1e10_W_per_m_K2_s": {"300 K": 9.3}, "doping_at_that_power_factor_per_cm3": {"300 K": 1e+20}, "seebeck_coefficient_at_that_power_factor_microvolt_per_K": {"300 K": -101}}, "gap_of_these_bands_eV": 3.77}, "structure": {"cell": {"a": 8.605}, "sites": [["Ba", "8c", 0.25, 0.25, 0.25], ["Dy", "4a", 0, 0, 0], ["Bi", "4b", 0.5, 0.5, 0.5], ["O", "24e", 0.2571, 0, 0]], "relaxed_in": "r²SCAN", "starting_structure": "a measured one from the Crystallography Open Database"}, "ground_state": {"method": "r²SCAN", "program": "our DFT code", "energy_above_hull_meV_per_atom": 6, "magnetic_order_without_4f_moments": "none"}, "notes_on_the_results": {"notes": ["The bands are r²SCAN's, corrected by a fit to HSE06's own levels at 52 k-points. Near the edges the fit misses a point that is left out of it by about 5 meV, on average.", "The bands have a gap of 3.77 eV, against a gap of 2.77 eV in r²SCAN. The 4f electrons of Dy are held in the core. That leaves out their moments, which would scatter the carriers, and their levels, which may lie in the gap and trap them.", "Within 0.3 eV of their bottom, the conduction bands have minima at Γ (one valley) and at X (3 valleys, 0.08 eV higher). Valleys with a barrier of under 15 meV between them count as one.", "These bands leave out spin–orbit coupling, which our DFT code can't give with the PAW files that we made to hold 4f in the core. It would change the coefficient wherever it splits or moves a band's edge. In VASP's r²SCAN, the bands have a gap of 2.77 eV with it, and a gap of 2.76 eV without.", "The highest power factor is sought among the dopings of 10¹⁷ to 10²¹ per cm³ that give the coefficient the carriers' own sign, and leave the Fermi level within 0.5 eV of the gap. At 300 K its coefficient is under 100 μV/K in size, so the carriers' own conduction of heat would leave a poor thermoelectric.", "The remaining notes are on the crystal's structure and ground state.", "The crystal lies 6 meV per atom above another structure of this formula, one built by analogy with a form of Ba₂TbBiO₆, in space group C2/m."]}, "run_times": {"this_property": ["Our DFT code, r²SCAN single point with band energies, 6 runs (10 atoms, 4×4×4 k-mesh): from 9 s (bands at 11 k-points) to 19 s (bands at 54 k-points) on 4 vCPUs (Intel Xeon), summing to 80 s.", "Gaussian-process model of a hybrid's correction to the bands, 3 runs: 1 to 2 s each on 4 vCPUs (AMD EPYC), summing to 4 s.", "Our DFT code, HSE06 single point with band energies, 2 runs (10 atoms, 3×3×3 k-mesh, light settings): 76 s (bands at 20 k-points) and 2.2 min (bands at 28 k-points) on 16 vCPUs (Intel Xeon).", "BoltzTraP2, band interpolation and Boltzmann transport (10 atoms, 10 bands, 135 irreducible k-points): 7 s on 4 vCPUs (AMD EPYC).", "BoltzTraP2, band interpolation and search for valleys (10 atoms, 10 bands, 135 irreducible k-points): 4 s on 4 vCPUs (AMD EPYC).", "Together these used 62 vCPU-minutes."]}}